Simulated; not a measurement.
{"formula": "V2O3F3", "space_group": "P1", "property": "relaxed structure and formation energy", "method": {"name": "r²SCAN+U (U = 1 eV on V)", "program": "dft", "known_error": "On oxides and halides with a U in our tests, it missed measured formation enthalpies by 0.03 eV per atom and volumes by 1% on average. Its competing phases and elements may have used any of our builds. Put on one zero, their energies agreed within 0.13 meV per atom in nine of ten, but about one magnetic run in fifty ended in another state."}, "notes": ["The hull is built from a list of measured and predicted phases of these elements, in the same method. Most of those were relaxed by a learned potential and then loosely by DFT, which in a few left the potential's cell as it was.", "The energies of the metals with a U, and of O₂, F₂ and Cl₂, each have a shift that is fitted to measured formation enthalpies.", "In our tests on fluorides of Cr and Co, the method favoured the metal's higher valence by about 0.2 eV per metal atom, which bears on the energy above the hull.", "A label such as V1 counts that element's sites, in the structure's order.", "The formation energy is relative to V's fitted energy, O₂'s fitted energy and F₂'s fitted energy.", "Its gap is called direct or indirect in the zone of the magnetic cell, which is twice as large as the crystal's primitive cell and folds its bands.", "In our tests on six oxides and oxyhalides of Ti or V with one d electron, the gap in r²SCAN with a U was 0.1 to 0.7 eV too narrow in three, but about 0.8 too wide in the three whose measured gaps are only 0.1 to 0.2 eV.", "r²SCAN+U can choose the wrong magnetic order, or give one to a crystal that really has none.", "A U can give moments to a compound with one d electron that really has none, as it does the metal SrVO₃, and VO₂, whose ions really pair."], "caution": "Some of these results are doubtful; see the notes after them.", "values": {"formation_energy_eV_per_atom": -2.66, "energy_above_hull_meV_per_atom": 17, "band_gap_eV": 1.55, "gap_is_direct": true, "least_direct_gap_eV": 1.55, "density_g_per_cm3": 3.46, "volume_Å3_per_atom": 12.4, "magnetic_order": "antiferromagnetic", "kind_of_order_is_decided_in_this_method": true, "net_moment_μB_per_formula_unit": 0.0, "dimensions_of_bonding": 3, "is_polar": true, "nearest_neighbours_Å": {"V–O": 1.61, "V–F": 1.86}, "neighbours": {"V1 and V2": "3 O (2 at 1.61 to 1.66 and 1 at 2.17 to 2.18 Å, the nearest two 104° apart) and 3 F at 1.86 to 2.12 Å [VO₃F₃ octahedron, uneven bonds, angles 76 to 104°]", "V3 and V4": "3 O (1 at 1.61, 1 at 1.90 and 1 at 2.17 to 2.18 Å) and 3 F at 1.92 to 1.97 Å [VO₃F₃ octahedron, uneven bonds, angles 80 to 100°]", "O1, O4, O5 and O6": "2 V (1 at 1.61 to 1.62 and 1 at 2.17 to 2.18 Å) (151 to 160° apart)", "O2 and O3": "2 V (1 at 1.66 and 1 at 1.90 Å) (161 to 162° apart)", "F1, F4, F5 and F6": "2 V at 1.91 to 1.97 Å (137 to 152° apart)", "F2 and F3": "2 V (1 at 1.86 to 1.87 and 1 at 2.11 to 2.12 Å) (143 to 144° apart)"}, "shortest_distances_of_other_pairs_Å": {"V–V": 3.51}, "lowest_mixture_of_other_formulas": [{"formula": "VOF2", "space_group": "Cc", "share_of_atoms": 0.5, "formation_energy_eV_per_atom": -2.88, "structure_is_from": "our own calculations"}, {"formula": "V2O3F4", "space_group": "C2/c", "share_of_atoms": 0.281, "formation_energy_eV_per_atom": -2.61, "structure_is_from": "our own calculations"}, {"formula": "V2O5", "space_group": "P4/n", "share_of_atoms": 0.219, "formation_energy_eV_per_atom": -2.296, "structure_is_from": "our own calculations"}], "energy_above_that_mixture_meV_per_atom": 17}, "structure": {"cell": {"a": 5.112, "b": 5.297, "c": 8.991, "alpha": 71.49, "beta": 73.31, "gamma": 60.46}, "sites": [["V", "1a", 0, 0, 0], ["V", "1a", 0.233, 0.2343, 0.2661], ["V", "1a", 0.4582, 0.5222, 0.5121], ["V", "1a", 0.7149, 0.7778, 0.756], ["O", "1a", 0.1449, 0.205, 0.1158], ["O", "1a", 0.2767, 0.9183, 0.3959], ["O", "1a", 0.3091, 0.951, 0.8633], ["O", "1a", 0.3295, 0.3732, 0.4387], ["O", "1a", 0.6553, 0.6941, 0.6157], ["O", "1a", 0.8235, 0.8734, 0.9427], ["F", "1a", 0.16, 0.6023, 0.7008], ["F", "1a", 0.1886, 0.6685, 0.153], ["F", "1a", 0.6468, 0.1263, 0.1927], ["F", "1a", 0.7133, 0.1552, 0.6471], ["F", "1a", 0.7649, 0.409, 0.913], ["F", "1a", 0.8264, 0.4705, 0.3543]], "relaxed_in": "r²SCAN+U (U = 1 eV on V)", "before_relaxation": {"source": "a calculated one from the Materials Project", "space_group": "P1", "cell": {"a": 5.283, "b": 5.303, "c": 9.276, "alpha": 74.35, "beta": 74.76, "gamma": 60.98}, "sites": [["V", "1a", 0, 0, 0], ["V", "1a", 0.2021, 0.2276, 0.2745], ["V", "1a", 0.4531, 0.5135, 0.5094], ["V", "1a", 0.6956, 0.7711, 0.7628], ["O", "1a", 0.0361, 0.2023, 0.1518], ["O", "1a", 0.2689, 0.9159, 0.4007], ["O", "1a", 0.328, 0.9626, 0.8976], ["O", "1a", 0.3789, 0.3634, 0.3995], ["O", "1a", 0.555, 0.6948, 0.648], ["O", "1a", 0.8814, 0.8655, 0.9026], ["F", "1a", 0.1107, 0.566, 0.6679], ["F", "1a", 0.1333, 0.6663, 0.1492], ["F", "1a", 0.5726, 0.1112, 0.156], ["F", "1a", 0.6796, 0.1425, 0.6402], ["F", "1a", 0.7706, 0.4062, 0.9151], ["F", "1a", 0.8389, 0.4789, 0.3891]]}}, "notes_on_the_results": {"notes": ["DFT reaches this structure both by itself and after a learned potential has taken the relaxation's first steps. No distortion of lower symmetry was looked for, except any that an order of spins or orbitals brings, so the crystal may be unstable against one.", "The crystal's relaxation moved far from the starting structure.", "Through its 3 O and 3 F, each V shares corners with 6 V (V–O/F–V 137 to 162°).", "The strongest bonds, judged by their lengths, form a three-dimensional network, which would be layers without the V–O bonds of 2.17 Å or more.", "Another structure of this formula, one from the Materials Project in space group P1 too but with its atoms arranged differently, lies 5 meV per atom below the crystal. That structure has a formation energy of −2.665 eV per atom and 12.4 Å³ per atom, and is listed with 24 atoms in its primitive cell. On its own mesh of k-points, that structure's gap is 1.2 eV in r²SCAN+U (a full calculation may find another magnetic order, and a gap that differs by about 1 eV).", "The V₂O₅ in the mixture lies 11 meV per atom below a measured form, which is in space group Pmmn (COD 2020756).", "Occupations of the d shells' natural orbitals, out of 1 for each spin, with U = 1 eV on V: V1, majority 0.39, 0.36, 0.34, 0.29, 0.27 and minority 0.37, 0.32, 0.29, 0.27, 0.21; V2, majority 0.39, 0.37, 0.34, 0.29, 0.27 and minority 0.37, 0.32, 0.29, 0.27, 0.21; V3, majority 0.93, 0.36, 0.30, 0.29, 0.21 and minority 0.31, 0.23, 0.22, 0.20, 0.08; V4, majority 0.93, 0.36, 0.30, 0.29, 0.21 and minority 0.31, 0.23, 0.22, 0.20, 0.08.", "The electrons with a U may settle in several states, and this is the lowest that a search found in this cell."]}, "run_times": {"relaxation_and_ground_state": ["The learned potential PET-OMat, first guess at the structure, which DFT may not use (16 atoms): 16 s on 4 vCPUs (AMD EPYC).", "r²SCAN+U single point, 25 runs: from 8 s (32 atoms, 16 k-points, spin-polarised, light settings) to 64 s (32 atoms, 112 k-points, spin-polarised) on 16 vCPUs, summing to 6.9 min.", "r²SCAN+U single point, 3 runs (16 atoms, 32 k-points, light settings): from 10 s to 19 s (spin-polarised) on 4 vCPUs (AMD EPYC), summing to 48 s.", "r²SCAN+U search for the lowest filling of the orbitals, 3 runs (spin-polarised, light settings): from 25 s (32 atoms, 8 k-points) to 63 s (16 atoms, 18 k-points) on 4 vCPUs (AMD EPYC), summing to 2.3 min.", "r²SCAN+U relaxation, 4 runs (16 atoms): from 17 s (60 k-points, 8 steps) to 33 s (60 k-points, spin-polarised, 9 steps) on 16 vCPUs (AMD EPYC), summing to 1.7 min.", "r²SCAN+U single point with band energies, 3 runs (32 atoms, 112 k-points, spin-polarised): from 52 s (bands at 30 k-points) to 84 s (bands at 69 k-points) on 16 vCPUs, summing to 3.5 min.", "Together these used 3.5 vCPU-hours."]}}